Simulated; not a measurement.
{"formula": "Pd5Au2In", "space_group": "I4/mmm", "property": "electric field gradients and quadrupole couplings", "method": {"name": "r²SCAN", "program": "our DFT code", "known_error": "These runs use's own PAW data, which differ from the ground state's."}, "notes": ["The gradients are for atoms at rest. Vzz is the tensor's principal value of largest size. A coupling is the size of eQVzz/h, for the isotope's tabulated quadrupole moment Q (Stone, IAEA, INDC(NDS)-0833, 2021). A site's number counts its element's sites in the structure's order.", "Spin–orbit coupling is left out, which can move the gradients at and beside Au and In. In our tests it moved some heavy elements' by next to nothing, and Bi's in Bi₂Se₃ by over half."], "caution": "Some of these results are doubtful; see the notes after them.", "values": {"sites": {"Pd1": {"Vzz_1e21_V_per_m2": -5.55, "asymmetry": 0.0, "isotope": "105Pd", "quadrupole_coupling_size_MHz": 88.6, "highest_NQR_line_MHz": 26.6}, "Pd2": {"Vzz_1e21_V_per_m2": -1.85, "asymmetry": 0.73, "isotope": "105Pd", "quadrupole_coupling_size_MHz": 29.6, "highest_NQR_line_MHz": 8.18}, "Au": {"Vzz_1e21_V_per_m2": 0.74, "asymmetry": 0.0, "Vzz_axis": "along c", "isotope": "197Au", "quadrupole_coupling_size_MHz": 9.83, "highest_NQR_line_MHz": 4.92}, "In": {"Vzz_1e21_V_per_m2": -1.7, "asymmetry": 0.0, "isotope": "115In", "quadrupole_coupling_size_MHz": 31.7, "highest_NQR_line_MHz": 5.28}}}, "structure": {"cell": {"a": 4.023, "c": 15.865}, "sites": [["Pd", "2a", 0, 0, 0], ["Pd", "8g", 0, 0.5, 0.123], ["Au", "4e", 0, 0, 0.2502], ["In", "2b", 0, 0, 0.5]], "relaxed_in": "r²SCAN", "starting_structure": "a calculated one from the Alexandria database"}, "ground_state": {"method": "r²SCAN", "program": "our DFT code", "energy_above_hull_meV_per_atom": 2, "magnetic_order": "none"}, "notes_on_the_results": {"notes": ["At Au, a coarser mesh of k-points changes the gradient by 9%.", "By Löwdin's projections in our DFT code, Au's d orbitals hold 9.72 electrons, and dxy + dx²−y² − (dxz + dyz)/2 − dz² is −0.01, with z along the axis of Vzz. These counts move charge from anions to cations, so they compare only between sites with like neighbours, and to about 0.03 electron. A positive imbalance makes Vzz more positive, but uneven p orbitals, which aren't counted, often outweigh it.", "The gradient at Pd1 and Pd2 is what is left of large parts that cancel. In our repeats of gradients over 0.3 × 10²¹ V/m² that passed our other checks, our DFT code's and VASP's sizes differed by over a quarter at 3 of 36 sites of Pd.", "The gradient at Au is less sure than the known error says. Those of linear gold(I) were 11 to 38% too small, and those of square-planar gold(III) up to 1.9 mm/s off, most of all where the measured one is near zero.", "At Pd1, Pd2 and In, a coarser mesh of k-points may change the gradient by up to a quarter, or by 0.04 × 10²¹ V/m² where it is small."]}, "run_times": {"this_property": ["Our DFT code, r²SCAN single point with electric field gradients (8 atoms, 3,087 k-points): 74 s on 4 vCPUs (Intel Xeon).", "Our DFT code, r²SCAN single point with electric field gradients on a coarser k-mesh as a check (8 atoms, 1,600 k-points): 72 s on 4 vCPUs (Intel Xeon).", "Our DFT code, r²SCAN single point (8 atoms, 800 k-points): 26 s on 4 vCPUs (AMD EPYC).", "Together these used 11 vCPU-minutes."]}}